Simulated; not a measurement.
{"formula": "Mn2Zr3Se8", "space_group": "C2/m", "property": "electric field gradients and quadrupole couplings", "method": {"name": "r²SCAN+rVV10", "program": "dft", "known_error": "In our tests on 74 crystals, none a known magnet or with a U, 83 quadrupole couplings lay typically 10% from the measured ones, but small ones can be far off, and in four salts with nearly degenerate d orbitals Fe's Mössbauer splittings were mostly 1.6 to 3 times too large."}, "notes": ["The gradients are for atoms at rest. Vzz is the tensor's principal value of largest size. A coupling is the size of eQVzz/h, for the isotope's tabulated quadrupole moment Q (Stone, IAEA, INDC(NDS)-0833, 2021). A site's number counts its element's sites in the structure's order.", "The gradients are those of the magnetic state, whose order, uneven filling of the orbitals or slight distortion can give a site a gradient or an asymmetry that the structure's symmetry forbids. Where it makes a site's atoms differ, the largest is given. An NQR line leaves out the hyperfine field of that order, which would split it.", "The remaining notes are on the crystal's structure and ground state.", "Without a U, the gap in r²SCAN+rVV10 of a compound with moments on an open d shell can be several times too narrow.", "r²SCAN+rVV10 can choose the wrong magnetic order, or give one to a crystal that really has none."], "caution": "Some of these results are doubtful; see the notes after them.", "values": {"sites": {"Mn": {"Vzz_1e21_V_per_m2": 0.8, "asymmetry": 0.03, "Vzz_axis": "at 31° to its shortest bond (to Se)", "isotope": "55Mn", "quadrupole_coupling_size_MHz": 6.41, "highest_NQR_line_MHz": 1.92}, "Zr1": {"Vzz_1e21_V_per_m2": 1.0, "asymmetry": 0.99, "isotope": "91Zr", "quadrupole_coupling_size_MHz": 4.25, "highest_NQR_line_MHz": 1.13}, "Zr2": {"Vzz_1e21_V_per_m2": -1.36, "asymmetry": 0.51, "isotope": "91Zr", "quadrupole_coupling_size_MHz": 5.78, "highest_NQR_line_MHz": 1.66}, "Se1": {"Vzz_1e21_V_per_m2": 2.78, "asymmetry": 0.78}, "Se2": {"Vzz_1e21_V_per_m2": 4.96, "asymmetry": 0.13}, "Se3": {"Vzz_1e21_V_per_m2": -2.69, "asymmetry": 0.89}}}, "structure": {"cell": {"a": 13.296, "b": 7.658, "c": 6.62, "beta": 110.38}, "sites": [["Mn", "4i", 0.2524, 0, 0.4919], ["Zr", "2a", 0, 0, 0], ["Zr", "4h", 0, 0.2607, 0.5], ["Se", "4i", 0.1245, 0, 0.7567], ["Se", "4i", 0.3741, 0, 0.2542], ["Se", "8j", 0.125, 0.2455, 0.2543]], "relaxed_in": "r²SCAN+rVV10", "starting_structure": "a calculated one from the Alexandria database"}, "ground_state": {"method": "r²SCAN+rVV10", "program": "dft", "energy_above_hull_meV_per_atom": 51, "magnetic_order": "antiferromagnetic"}, "notes_on_the_results": {"notes": ["By Löwdin's projections, Mn's d orbitals hold 5.37 electrons, and dxy + dx²−y² − (dxz + dyz)/2 − dz² is +0.02, with z along the axis of Vzz. These counts move charge from anions to cations, so they compare only between sites with like neighbours, and to about 0.03 electron. A positive imbalance makes Vzz more positive, but uneven p orbitals, which aren't counted, often outweigh it.", "Where the asymmetry is near 1, Vzz's sign and axis say little.", "The remaining notes are on the crystal's structure and ground state.", "The crystal's relaxation moved far from the starting structure."]}, "run_times": {"this_property": ["r²SCAN+rVV10 single point with electric field gradients (26 atoms, 72 k-points, spin-polarised): 57 s on 16 vCPUs (AMD EPYC).", "r²SCAN+rVV10 single point (26 atoms, 72 k-points, spin-polarised): 80 s on 16 vCPUs (AMD EPYC).", "Together these used 37 vCPU-minutes."]}}